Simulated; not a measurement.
{"stack_from_the_bottom_up": "RuAl(110) | about 10 Å of melt-quenched Ti3SiN4 | RuAl(110)", "subject": "The electrical resistance and the adhesion of a thin melt-quenched film between two conductors, as at the floor of a via in a chip's wiring.", "series": ["Conductors on both sides of about 10 Å of melt-quenched Ti3SiN4 (what changes is the conductor)", "Liners between two crystals of RuAl(110) (what changes is the liner, which is one sheet, a film of about 1 nm, or a few such films)"], "method": {"structure": "Plane-wave PAW r²SCAN in our DFT code, at 0 K, with a smooth cutoff centred on 510 eV and no spin–orbit coupling. The slab has 184 atoms and 76 Å², with vacuum beyond it and a dipole correction. Its crystals share one plane lattice, at which each bulk was relaxed along the normal. Each lead's outer planes keep that bulk's spacing, and the upper ones move as one block. The rest was relaxed with 12 k-points in the plane and 0.2 eV of Gaussian smearing, without spin.", "search": "The film's atoms were placed at random and heated to 4750 K between frozen leads, at a chosen density, on the learned potential PET-MAD-XS. It was cooled at once or within up to 7 ps (with every mass set to 40 u), and then briefly warmed to 700 K with the leads and its thickness free. Of 45 such quenches, PET-MAD picked the lowest that kept both leads whole and were nowhere much ordered, or else the least ordered. r²SCAN relaxed 3, which can order one further, and its lowest is given. So they're small samples of a very fast quench, chosen against order, and neither the film's lowest form nor a deposited film.", "resistance": "Landauer transmission at zero bias between two semi-infinite perfect crystals, from plane-wave PAW DFT in our DFT code, in r²SCAN, PBEsol and LAK (the meta-GGA of Lebeda, Aschebrock and Kümmel), all on one structure. The junction's potential comes from a slab of 304 atoms, with about 15 Å or more of each crystal, k-points that span 38 Å or more, a Gaussian smearing of 0.1 eV and no search for lower electronic states. Each crystal's potential comes from a bulk run of its own. The plane waves fade out smoothly around 510 eV in r²SCAN, 480 eV in PBEsol and 570 eV in LAK. The conductance per area, G, is averaged over the electrons' energies at 300 K, with the atoms at rest, and is summed over 74 inequivalent k-points in r²SCAN, on a fixed mesh of 12×12. With G₁ and G₂ the perfect crystals' ballistic conductances, the specific resistance is 1/G − (1/G₁ + 1/G₂)/2, a formula that takes the arriving electrons' directions to be randomised. 1 fΩ m² is 10⁻¹⁵ Ω m².", "adhesion": "The stack is parted at the weakest rigid cut that was found, which may run through the film, along one of its faces or just inside a lead. The rigid work of separation leaves each half's atoms as they were. The potentials ranked 68 partings, and r²SCAN their best 3. The relaxed work is the same cut's, and is lowered by any energy that the quenched film frees by rearranging, so that cut or another may relax to much less. The whole film is also parted rigidly from each lead, which strips off any of its light atoms that have bonded to that lead, and can leave one with no neighbour. Each half keeps the stack's plane lattice, and for the relaxed work was shaken and relaxed by r²SCAN, with no search for reconstructions. The energies are single points with 22 k-points and 0.15 eV of smearing, extrapolated to none, each with a search for lower electronic states, which tries other magnetic orders in r²SCAN only. PBEsol and RPBE use r²SCAN's structures, scaled evenly to their own mean volume of the two leads."}, "checks_and_errors": {"resistance": "This method missed its lab check. On sharp joins of 27 pairs of elemental metals, the main method differed from the resistances measured in cold, mostly sputtered multilayers by a factor of 1.8 on average, with 16 too high, and several off by over threefold. A magnet counted by a quarter of the sum of its two spins' resistances. Without the 4 pairs that mix most in those samples the mean factor was 1.6. Where two pairs' measurements differ by over 75%, it ordered them rightly 83% of the time. Through a layer of h-BN it was many orders of magnitude under the one measurement, whose transferred sheet may not have been in clean contact. We found no usable measurement for a conducting liner, a residue or a compound's join. As a second code, SIESTA with TBtrans repeated 88 of our smaller junctions in PBEsol, on the same structures and by the same formula. Of those, 53 had a liner or residue, and 81 were drawn at random. It gave no result on 2 more. It hadn't finished 2 more. Our DFT code's whole resistance differed from SIESTA's by a median 1.9%, and by at most 17%.", "adhesion": "Works of adhesion missed our lab check, on 12 similar pairs, nearly all with Cu. Clean cells at 0 K differed from the measurements, most of which were made hot, by 99% of their size on average (10 too high).", "our_tests_of_these_stacks": "In 12 stacks without a quenched film, longer leads with refined k-points moved the resistance by under 4%, but by 9% through graphene, and in eight denser k-points moved the work by under 1%. The other samples show how much the arrangement matters. No wider repeat or slower quench was tried.", "limits": "Each sample is one small periodic patch, whose atoms are at rest. Semilocal functionals can make an oxide or a nitride conduct too well."}, "layers_in_r²SCAN": {"lower RuAl": {"crystal": "CsCl type", "surface_cells": 6, "principal_strains_in_the_plane_percent": [0.0, 0.0], "strain_along_the_normal_percent": 0.0}, "Ti3SiN4": {"atoms": {"Ti": 24, "Si": 8, "N": 32}, "atoms_per_nm2": 84.8, "range_of_their_heights_A": 8.22}, "upper RuAl": {"crystal": "CsCl type", "surface_cells": 6, "principal_strains_in_the_plane_percent": [0.0, 0.0], "strain_along_the_normal_percent": 0.0, "least_angle_between_its_closest_rows_and_those_of_the_crystal_below_deg": 0}}, "resistance": {"by_method": {"r²SCAN": {"specific_resistance_fOhm_m2": 8.83, "conductance_per_fOhm_m2": 0.1046, "perfect_crystal's_ballistic_conductance_per_fOhm_m2": 1.36, "percent_of_channels_reflected": 92.3, "change_in_the_resistance_on_every_other_k_point_percent": 0.6}, "PBEsol": {"specific_resistance_fOhm_m2": 8.5, "conductance_per_fOhm_m2": 0.1083, "perfect_crystal's_ballistic_conductance_per_fOhm_m2": 1.36, "percent_of_channels_reflected": 92.1, "change_in_the_resistance_on_every_other_k_point_percent": 0.8}, "LAK": {"specific_resistance_fOhm_m2": 8.95, "conductance_per_fOhm_m2": 0.1032, "perfect_crystal's_ballistic_conductance_per_fOhm_m2": 1.36, "percent_of_channels_reflected": 92.4, "change_in_the_resistance_on_every_other_k_point_percent": 0.5}}, "range_across_methods_as_percent_of_their_mean": 5.2, "what_it_adds_to_a_via_of_10_by_10_nm_in_r²SCAN_ohm": 88.3}, "adhesion": {"the weakest cut": {"rigid_work_of_separation_J_m2": {"r²SCAN": 4.08, "PBEsol": 4.28, "RPBE": 3.44}, "relaxed_work_of_separation_J_m2": {"r²SCAN": 3.06, "PBEsol": 3.13, "RPBE": 2.35}, "where": "The cut parts the whole film cleanly from the lower lead.", "work_functions_of_the_relaxed_faces_in_r²SCAN_eV": {"lower half": 4.79, "upper half": 3.67}}, "lower RuAl | Ti3SiN4": {"rigid_work_of_parting_the_whole_film_from_that_lead_J_m2": {"r²SCAN": 4.08, "PBEsol": 4.28, "RPBE": 3.44}}, "Ti3SiN4 | upper RuAl": {"rigid_work_of_parting_the_whole_film_from_that_lead_J_m2": {"r²SCAN": 4.38, "PBEsol": 4.6, "RPBE": 3.63}}}, "other_samples": [{"r²SCAN_energy_over_the_given_form_J_m2": 0.123, "r²SCAN_specific_resistance_fOhm_m2": 11.9, "r²SCAN_rigid_work_of_separation_J_m2": 3.97, "r²SCAN_relaxed_work_of_separation_J_m2": 2.88, "notes": ["The film is disordered, apart from any layering.", "The cut leaves 1 N + 1 Ti of the film below it and 31 N + 23 Ti + 8 Si above.", "As the halves relaxed, 2 of the film's 64 atoms moved by over 0.5 Å, and the furthest went 1.0 Å."]}, {"r²SCAN_energy_over_the_given_form_J_m2": 0.335, "r²SCAN_specific_resistance_fOhm_m2": 9.42, "spin": "Unlike the given form's, its transmission has moments of up to 0.3 μB.", "r²SCAN_rigid_work_of_separation_J_m2": 3.64, "r²SCAN_relaxed_work_of_separation_J_m2": 2.23, "notes": ["The film is disordered, apart from any layering.", "The cut leaves 32 N + 24 Ti + 6 Si of the film below it and 2 Si above.", "As the halves relaxed, 13 of the film's 64 atoms moved by over 0.5 Å, and the furthest went 1.4 Å."]}], "with_copper_for_comparison": {"Cu(111) | about 10 Å of melt-quenched Ti3SiN4 | Cu(111)": {"specific_resistance_fOhm_m2": {"r²SCAN": 5.24, "PBEsol": 4.77, "LAK": 5.4}, "rigid_work_of_separation_J_m2": {"r²SCAN": 1.95, "PBEsol": 2.13, "RPBE": 1.33}, "notes": ["The cut parts the whole film cleanly from the upper lead."]}}, "bonds_and_charges_in_r²SCAN": {"Ti3SiN4": {"its_atoms": {"Ti": {"atoms": 24, "mean_bader_charge_e": 1.81, "mean_hirshfeld_moment_muB": 0.0}, "N": {"atoms": 32, "mean_bader_charge_e": -1.83, "mean_hirshfeld_moment_muB": 0.0}, "Si": {"atoms": 8, "mean_bader_charge_e": 2.36, "mean_hirshfeld_moment_muB": 0.0}}, "their_neighbours": {"N-N": {"shortest_A": 2.42}, "N-Al": {"shortest_A": 1.87, "within_2.3_A": {"for_each_atom": 0.0, "mean_A": 1.87}}, "N-Si": {"shortest_A": 1.7, "within_2.18_A": {"for_each_atom": 0.8, "mean_A": 1.78}}, "N-Ti": {"shortest_A": 1.81, "within_2.59_A": {"for_each_atom": 3.5, "mean_A": 2.11}}, "N-Ru": {"shortest_A": 2.07, "within_2.59_A": {"for_each_atom": 0.2, "mean_A": 2.19}}, "Si-N": {"shortest_A": 1.7, "within_2.18_A": {"for_each_atom": 3.1, "mean_A": 1.78}}, "Si-Al": {"shortest_A": 2.64, "within_2.78_A": {"for_each_atom": 0.2, "mean_A": 2.68}}, "Si-Si": {"shortest_A": 3.16}, "Si-Ti": {"shortest_A": 2.4, "within_3.07_A": {"for_each_atom": 2.5, "mean_A": 2.8}}, "Si-Ru": {"shortest_A": 2.21, "within_3.07_A": {"for_each_atom": 1.1, "mean_A": 2.49}}, "Ti-N": {"shortest_A": 1.81, "within_2.59_A": {"for_each_atom": 4.7, "mean_A": 2.11}}, "Ti-Al": {"shortest_A": 2.69, "within_3.19_A": {"for_each_atom": 0.5, "mean_A": 2.97}}, "Ti-Si": {"shortest_A": 2.4, "within_3.07_A": {"for_each_atom": 0.8, "mean_A": 2.8}}, "Ti-Ti": {"shortest_A": 2.64, "within_3.48_A": {"for_each_atom": 5.8, "mean_A": 3.04}}, "Ti-Ru": {"shortest_A": 2.46, "within_3.48_A": {"for_each_atom": 0.8, "mean_A": 2.8}}}, "the_leads'_atoms_that_it_touches_beyond_that_range": {"Al": {"atoms": 10, "mean_bader_charge_e": 1.87, "mean_hirshfeld_moment_muB": 0.0}, "Ru": {"atoms": 12, "mean_bader_charge_e": -1.87, "mean_hirshfeld_moment_muB": 0.0}}}, "the leads' deeper relaxed planes": {"lower RuAl": {"Al": {"atoms": 12, "mean_bader_charge_e": 2.1, "mean_hirshfeld_moment_muB": 0.0}, "Ru": {"atoms": 12, "mean_bader_charge_e": -2.24, "mean_hirshfeld_moment_muB": -0.01}}, "upper RuAl": {"Ru": {"atoms": 12, "mean_bader_charge_e": -2.27, "mean_hirshfeld_moment_muB": -0.01}, "Al": {"atoms": 12, "mean_bader_charge_e": 2.09, "mean_hirshfeld_moment_muB": 0.0}}}, "net_bader_charge_e_per_nm2": {"lower RuAl": -3.4, "Ti3SiN4": 5.0, "upper RuAl": -1.6}}, "notes": ["The film is disordered, apart from any layering: in its most ordered slice of 16 heavy atoms, the strongest Bragg peak off the normal has 0.81 of a lattice's amplitude, against 0.69 for random places.", "Of its 32 N atoms, the lower lead bonds to 2 and the upper to 3.", "As the halves relaxed, 25 of the film's 64 atoms moved by over 0.5 Å, and the furthest went 2.3 Å.", "r²SCAN found moments of up to 0.4 μB in the stack, 0.4 μB in the lower half, 0.7 μB in the upper half, 0.7 μB in the rigid lower half and 1.1 μB in the rigid upper half, counting the slab's far faces.", "RPBE found moments of up to 0.5 μB in the upper half and 0.8 μB in the rigid upper half, counting the slab's far faces.", "PBEsol found moments of up to 0.6 μB in the rigid upper half, counting the slab's far faces."], "structure": {"about": "The relaxed slab. Its first 24 atoms and its next 24 are perfect crystal, which the lower and the upper lead continue.", "cell_A": [[8.9491, 0.0, 0.0], [2.983, 8.4373, 0.0], [0.0, 0.0, 43.0]], "atoms_A": [["Al", 4.475, 2.109, 8.609], ["Al", 4.475, 6.328, 8.609], ["Al", 1.492, 2.109, 8.609], ["Al", 10.441, 6.328, 8.609], ["Al", 7.458, 2.109, 8.609], ["Al", 7.458, 6.328, 8.609], ["Ru", 2.983, 0.0, 8.609], ["Ru", 2.983, 4.219, 8.609], ["Ru", 0.0, 0.0, 8.609], ["Ru", 8.949, 4.219, 8.609], ["Ru", 5.966, 0.0, 8.609], ["Ru", 5.966, 4.219, 8.609], ["Al", 4.475, 0.0, 6.5], ["Al", 4.475, 4.219, 6.5], ["Al", 1.492, 0.0, 6.5], ["Al", 1.492, 4.219, 6.5], ["Al", 7.458, 0.0, 6.5], ["Al", 7.458, 4.219, 6.5], ["Ru", 5.966, 6.328, 6.5], ["Ru", 2.983, 2.109, 6.5], ["Ru", 2.983, 6.328, 6.5], ["Ru", 8.949, 2.109, 6.5], ["Ru", 8.949, 6.328, 6.5], ["Ru", 5.966, 2.109, 6.5], ["Ru", 5.61, 4.836, 33.016], ["Ru", 2.627, 0.618, 33.016], ["Ru", 2.627, 4.836, 33.016], ["Ru", 8.593, 0.618, 33.016], ["Ru", 8.593, 4.836, 33.016], ["Ru", 5.61, 0.618, 33.016], ["Al", 7.101, 6.946, 33.016], ["Al", 4.118, 2.727, 33.016], ["Al", 4.118, 6.946, 33.016], ["Al", 1.135, 2.727, 33.016], ["Al", 10.084, 6.946, 33.016], ["Al", 7.101, 2.727, 33.016], ["Ru", 5.61, 6.946, 35.125], ["Ru", 2.627, 2.727, 35.125], ["Ru", 2.627, 6.946, 35.125], ["Ru", 8.593, 2.727, 35.125], ["Ru", 8.593, 6.946, 35.125], ["Ru", 5.61, 2.727, 35.125], ["Al", 4.118, 0.618, 35.125], ["Al", 4.118, 4.836, 35.125], ["Al", 1.135, 0.618, 35.125], ["Al", 10.084, 4.836, 35.125], ["Al", 7.101, 0.618, 35.125], ["Al", 7.101, 4.836, 35.125], ["Al", 1.524, 0.013, 14.889], ["Al", 10.4, 4.301, 14.838], ["Al", 10.451, 8.33, 14.806], ["Al", 7.442, 4.221, 14.913], ["Al", 4.465, 0.073, 14.669], ["Al", 4.521, 4.213, 14.735], ["Ru", 3.017, 6.291, 15.206], ["Ru", 8.913, 2.072, 15.085], ["Ru", 8.884, 6.394, 15.159], ["Ru", 5.961, 2.091, 14.962], ["Ru", 5.957, 6.322, 15.083], ["Ru", 2.962, 2.197, 15.139], ["Al", 4.464, 6.32, 12.87], ["Al", 1.5, 2.122, 12.856], ["Al", 10.441, 6.321, 12.894], ["Al", 7.478, 2.092, 12.797], ["Al", 7.457, 6.339, 12.848], ["Al", 4.443, 2.122, 12.802], ["Ru", 2.967, 4.231, 12.814], ["Ru", 3.002, 8.416, 12.837], ["Ru", 8.928, 4.213, 12.84], ["Ru", 5.987, -0.004, 12.758], ["Ru", 6.004, 4.215, 12.78], ["Ru", 2.946, 0.011, 12.79], ["Al", 4.469, 4.219, 10.705], ["Al", 1.481, -0.008, 10.689], ["Al", 1.486, 4.22, 10.71], ["Al", 7.479, -0.001, 10.691], ["Al", 7.469, 4.216, 10.684], ["Al", 4.465, -0.002, 10.69], ["Ru", 2.975, 2.114, 10.704], ["Ru", 2.978, 6.32, 10.726], ["Ru", 8.96, 2.106, 10.719], ["Ru", 8.954, 6.324, 10.727], ["Ru", 5.963, 2.11, 10.701], ["Ru", 5.964, 6.324, 10.724], ["Ru", 8.436, 7.153, 26.303], ["Ru", 5.726, 2.517, 26.245], ["Ru", 5.595, 7.076, 26.412], ["Ru", 2.724, 2.848, 26.512], ["Ru", 2.569, 6.852, 26.495], ["Ru", 8.598, 2.712, 26.854], ["Al", 7.213, 0.54, 26.876], ["Al", 7.069, 4.689, 26.602], ["Al", 4.034, 0.713, 26.831], ["Al", 4.207, 4.87, 26.771], ["Al", 1.093, 0.621, 26.848], ["Al", 10.036, 4.868, 26.929], ["Ru", 5.6, 0.587, 28.792], ["Ru", 5.653, 4.836, 28.725], ["Ru", 2.619, 0.626, 28.824], ["Ru", 2.661, 4.851, 28.828], ["Ru", 8.606, 0.578, 28.885], ["Ru", 8.522, 4.867, 28.811], ["Al", 7.031, 2.686, 28.864], ["Al", 7.073, 6.963, 28.733], ["Al", 4.15, 2.736, 28.801], ["Al", 4.149, 6.932, 28.705], ["Al", 1.198, 2.75, 28.87], ["Al", 10.062, 6.935, 28.733], ["Ru", 5.598, 2.73, 30.918], ["Ru", 5.606, 6.944, 30.892], ["Ru", 2.643, 2.736, 30.929], ["Ru", 2.63, 6.942, 30.905], ["Ru", 8.592, 2.734, 30.915], ["Ru", 8.589, 6.939, 30.9], ["Al", 7.084, 4.838, 30.934], ["Al", 4.12, 0.617, 30.925], ["Al", 4.141, 4.843, 30.913], ["Al", 1.15, 0.627, 30.949], ["Al", 10.081, 4.84, 30.914], ["Al", 7.084, 0.617, 30.937], ["Ti", 7.44, 1.611, 17.0], ["N", 4.789, 0.842, 17.818], ["Si", 10.63, 6.77, 21.305], ["Ti", 8.378, 1.06, 19.63], ["Ti", 1.368, 2.581, 22.325], ["Ti", 6.94, 1.691, 21.852], ["N", 8.421, 6.654, 18.478], ["N", 3.215, 3.356, 22.63], ["Ti", 7.991, 7.734, 22.046], ["N", 6.78, 3.336, 23.063], ["Ti", 5.033, 3.091, 23.815], ["N", 9.33, 6.314, 22.324], ["N", 7.077, 5.895, 25.179], ["Ti", 2.956, 1.045, 18.862], ["N", 10.019, 8.315, 20.809], ["N", 3.251, 7.179, 22.016], ["Ti", 9.593, 3.682, 19.884], ["N", 4.758, 1.01, 23.183], ["Si", 4.61, 7.939, 21.117], ["Ti", 6.438, 6.467, 20.053], ["Ti", 7.735, 2.326, 24.468], ["Si", 5.119, 5.58, 17.141], ["N", 4.664, 5.019, 23.626], ["Si", 5.781, 0.522, 24.664], ["Ti", 8.145, 4.721, 17.935], ["N", 5.758, 2.205, 20.351], ["N", 2.257, 0.795, 22.098], ["N", 5.164, 7.576, 24.354], ["N", 7.472, 4.606, 19.953], ["Ti", 3.06, 4.412, 18.828], ["Ti", 1.165, 2.655, 17.166], ["N", 6.791, 6.234, 22.332], ["Ti", 9.37, 6.016, 24.257], ["N", 3.062, 2.658, 17.366], ["Si", 5.951, 3.745, 19.648], ["N", 4.836, 4.901, 20.229], ["N", 7.059, 8.39, 20.386], ["N", 10.073, 4.526, 18.027], ["Ti", 2.774, 4.527, 24.307], ["Ti", 3.756, 7.859, 17.723], ["Ti", 10.25, 6.46, 17.343], ["N", 1.116, 0.206, 19.579], ["N", 5.645, 6.94, 18.257], ["Ti", 7.214, 7.387, 17.1], ["N", 5.38, 3.897, 17.945], ["Ti", 2.768, 0.869, 24.092], ["N", 2.103, 5.325, 20.446], ["N", 8.435, 2.596, 18.388], ["N", 2.272, 6.394, 24.5], ["Si", 5.963, 6.12, 23.848], ["Ti", 3.798, 5.157, 21.695], ["Si", 1.044, 2.873, 25.083], ["Ti", 8.769, 8.393, 19.215], ["N", 0.806, 1.506, 24.021], ["Ti", 3.121, 7.992, 23.899], ["N", 2.506, 2.653, 20.0], ["Si", 4.761, 2.41, 16.958], ["N", 3.366, 5.914, 17.377], ["Ti", 8.053, 4.495, 22.072], ["N", 7.309, 0.586, 23.705], ["N", 9.594, 4.052, 23.74], ["N", 10.696, 8.346, 18.064], ["Ti", 3.86, 1.841, 21.302], ["N", 8.622, 2.431, 21.216]]}, "run_times": ["r²SCAN relaxation of a bulk crystal, in our DFT code (2 atoms): 8 s on 16 vCPUs (AMD EPYC).", "r²SCAN relaxation of the bulk crystals on their common plane lattice, in our DFT code (2 atoms): 16 s on 16 vCPUs (AMD EPYC).", "melting and quenching of the film with the learned potentials PET-MAD-XS and PET-MAD (184 atoms): 1,874 s on 16 vCPUs (AMD EPYC).", "r²SCAN relaxation of the stack, in our DFT code, 3 runs (184 atoms): 982 to 2,200 s each on 32 vCPUs (Intel Xeon).", "r²SCAN single point, in our DFT code, 15 runs (122 to 184 atoms): 124 to 459 s each on one H100.", "search for the weakest rigid cut with the learned potentials PET-MAD-XS and PET-MAD, 3 runs (184 atoms): 150 to 163 s each on 16 vCPUs (AMD EPYC).", "r²SCAN single point, in our DFT code, 12 runs (48 to 62 atoms): 977 to 3,571 s each on 16 vCPUs (AMD EPYC, AMD EPYC 9R45, Intel Xeon).", "r²SCAN relaxation of one of the parted halves, in our DFT code, 4 runs (60 to 62 atoms): 90 to 166 s each on 16 vCPUs (AMD EPYC, AMD EPYC 9R45).", "PBEsol relaxation of a bulk crystal, in our DFT code (2 atoms): 12 s on 16 vCPUs (AMD EPYC).", "PBEsol single point, in our DFT code, 3 runs (60 atoms): 214 to 400 s each on 16 vCPUs (AMD EPYC, Intel Xeon).", "RPBE relaxation of a bulk crystal, in our DFT code (2 atoms): 10 s on 16 vCPUs (AMD EPYC).", "RPBE single point, in our DFT code, 3 runs (60 atoms): 207 to 715 s each on 16 vCPUs (AMD EPYC, AMD EPYC 9R45, Intel Xeon).", "r²SCAN relaxation of one of the parted halves, in our DFT code, 5 runs (122 to 124 atoms): 30 to 84 s each on one H100.", "r²SCAN single point, in our DFT code (124 atoms): 2,443 s on 32 vCPUs (AMD EPYC).", "PBEsol single point, in our DFT code, 3 runs (124 to 184 atoms): 35 to 42 s each on one H100.", "RPBE single point, in our DFT code, 3 runs (124 to 184 atoms): 35 to 38 s each on one H100.", "PBEsol single point, in our DFT code (124 atoms): 783 s on 32 vCPUs (AMD EPYC).", "RPBE single point, in our DFT code (124 atoms): 645 s on 32 vCPUs (Intel Xeon).", "r²SCAN transmission in our DFT code, 3 runs (304 atoms): 137 to 326 s each on one H100.", "PBEsol transmission in our DFT code (304 atoms): 120 s on one H100.", "LAK transmission in our DFT code (304 atoms): 164 s on one H100."]}